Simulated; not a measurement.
{"formula": "Y3RuI3", "space_group": "P2_1/m", "property": "band gap", "method": {"name": "HSE06, without phonons or spin–orbit coupling, but for the values that name the coupling", "program": "dft", "known_error": "In our tests HSE06 closed several narrow gaps, of up to 0.3 eV, and an optical one of 0.75 eV. A zero can also be false where the real crystal has a lower symmetry."}, "notes": ["The calculation keeps the crystal's symmetry, so it could miss a gap that needs orbitals or charges to order, or atoms to pair."], "values": {"band_gap_eV": 0.0, "band_gap_with_spin_orbit_eV": 0.0}, "structure": {"cell": {"a": 8.703, "b": 4.197, "c": 12.126, "beta": 94.59}, "sites": [["Y", "2e", 0.1041, 0.25, 0.322], ["Y", "2e", 0.1303, 0.25, 0.873], ["Y", "2e", 0.7348, 0.25, 0.8924], ["Ru", "2e", 0.0564, 0.25, 0.0955], ["I", "2e", 0.1465, 0.25, 0.6068], ["I", "2e", 0.575, 0.25, 0.1356], ["I", "2e", 0.6362, 0.25, 0.629]], "relaxed_in": "r²SCAN+rVV10", "starting_structure": "a calculated one from the Materials Project"}, "ground_state": {"method": "r²SCAN+rVV10", "program": "dft", "energy_above_hull_meV_per_atom": 0, "band_gap_eV": 0.0, "band_gap_with_spin_orbit_eV": 0.0, "magnetic_order": "none"}, "notes_on_the_results": {"notes": ["The bands touch, cross or nearly do, so any gap is under 0.05 eV.", "The band edges aren't followed once the gap has closed, so how far the bands overlap or have crossed is unknown.", "When HSE06 is made self-consistent with spin–orbit coupling, any gap is still under 0.05 eV."]}, "run_times": {"this_property": ["HSE06 single point with band energies (14 atoms, 36 k-points, bands at 8 k-points): 37 s on 32 vCPUs (AMD EPYC).", "HSE06 single point (14 atoms, 36 k-points): 11 min on 32 vCPUs (AMD EPYC).", "HSE06+SOC single point with band energies (14 atoms, 36 k-points, bands at 2 k-points): 8.4 min on 16 vCPUs (AMD EPYC).", "Together these used 8.5 vCPU-hours."]}}